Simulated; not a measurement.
{"formula": "TiRhSn", "space_group": "P-62m", "property": "orbital make-up of the electronic states", "method": {"name": "r²SCAN, with Löwdin's projections of the states", "program": "our DFT code", "known_error": "In our tests on 61 crystals, our DFT code and VASP agreed within 0.05 eV on a centre and 1 point on a share nine times in ten, but another choice of orbitals often changes a share by 10 to 60% of itself, and typically moves a centre by 0.1 eV, or by 0.3 for an early metal's d and 0.7 for a metal's p."}, "notes": ["Our DFT code projects the states on free atoms' orbitals, made orthogonal by Löwdin's method, and our own script averages over energy, so counts and shares are approximate.", "A shell's centre is the mean energy of the middle 80% of its filled states, over all its element's atoms, and its marks are the means around their 10% and 90% points. Its count includes its share of the bonds, so a formally empty shell has one too.", "Energies are from the Fermi level, and states are counted down to −12 eV, or −17 for Ti 3d, Sn 5s and Sn 5p. A shell may have gaps between its marks, so its centre is a mean and needn't be a level. Weight in a distant band can pull a mark far out, and the centre too.", "Densities of states are of both spins, and are converged to about 5%, except beside narrow peaks and in dips. Those at the Fermi level are averaged over about 0.1 eV, so beside a steep edge they take in its tail.", "The rest of the states lies in shells that aren't named, such as most elements' outer s, or in no orbital, as between the atoms. Most metals' empty p shells aren't projected on, so their neighbours' counts and shares take in part of that weight.", "These states are calculated without spin–orbit coupling, which would split Sn 5p.", "The remaining notes are on the crystal's structure and ground state.", "r²SCAN puts grey tin, the reference for Sn, about 0.1 eV per atom too far below white tin, the metal (against the real difference in Mehl et al., arXiv:2010.07168). So a metal's formation energy can be about 0.1 eV too high for each Sn atom, as our fit to measured intermetallics also finds, with a wide scatter. That changes its energy above the hull only where elemental Sn is a competing phase."], "caution": "The crystal's structure or ground state is in some doubt; see the notes after the results.", "values": {"filled_shells": {"Ti 3d": {"electrons_per_atom": 2.8, "centre_eV": -2.23, "lower_mark_eV": -5.0, "upper_mark_eV": -0.6}, "Rh 4d": {"electrons_per_atom": 8.4, "centre_eV": -3.21, "lower_mark_eV": -4.9, "upper_mark_eV": -1.6}, "Sn 5s": {"electrons_per_atom": 1.3, "centre_eV": -8.76, "lower_mark_eV": -10.5, "upper_mark_eV": -4.2}, "Sn 5p": {"electrons_per_atom": 2.9, "centre_eV": -3.98, "lower_mark_eV": -6.9, "upper_mark_eV": -1.3}}, "states_at_the_fermi_level_per_eV_per_atom": 0.34, "mean_states_per_eV_per_atom_in_ranges_from_the_fermi_level": {"−1.5 to 0 eV": 0.51, "−0.3 to 0 eV": 0.23, "0 to 0.3 eV": 0.9, "0 to 1.5 eV": 1.3}, "shares_at_the_fermi_level_percent": {"Ti 3d": 59, "Rh 4d": 28, "Sn 5p": 6, "Sn 5s": 2, "the rest": 5}, "states_at_the_fermi_level_per_eV_per_atom_of_its_element": {"Ti 3d": 0.6, "Rh 4d": 0.29, "Sn 5s": 0.025, "Sn 5p": 0.056}}, "structure": {"cell": {"a": 7.497, "c": 3.145}, "sites": [["Ti", "3f", 0.3796, 0, 0], ["Rh", "1a", 0, 0, 0], ["Rh", "2d", "1/3", "2/3", 0.5], ["Sn", "3g", 0.7121, 0, 0.5]], "relaxed_in": "r²SCAN", "starting_structure": "a calculated one from the Alexandria database"}, "ground_state": {"method": "r²SCAN", "program": "our DFT code", "energy_above_hull_meV_per_atom": 81, "magnetic_order": "ferrimagnetic", "kind_of_order_is_decided_in_this_method": false}, "notes_on_the_results": {"notes": ["Within 1.5 eV of the Fermi level the density of states, per eV and atom and averaged over about 0.1 eV, is highest (1.91) at +0.80 eV. Within 1.5 eV of the Fermi level it is lowest (0.20) at −0.25 eV.", "The remaining notes are on the crystal's structure and ground state.", "Another structure of this formula, one from Alexandria in space group Cm, lies 73 meV per atom below the crystal.", "The magnetic order is undecided, since the lowest states are too close to rank with confidence. DFT often gives a metal weak moments that the real one lacks, so this one's may not be real.", "In its magnetic order, a distortion shifts atoms by up to 0.02 Å, which is averaged out in the structure that is given."]}, "run_times": {"this_property": ["Our DFT code, r²SCAN single point with density of states (9 atoms, 396 k-points, 2,100-point k-mesh for the density of states, spin-polarised): 68 s on 16 vCPUs (AMD EPYC)."]}}